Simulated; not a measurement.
{"formula": "K4AuO4", "space_group": "I4/m", "property": "band gap", "method": {"name": "HSE06, without phonons or spin–orbit coupling", "program": "dft", "known_error": "We have no test on such magnets, and in our tests on 44 magnetic insulators of 3d metals HSE06 missed the measured gap by 0.7 eV on average."}, "notes": ["The least direct gap is taken within one spin.", "HSE06 with spin–orbit coupling isn't set up here for magnets.", "Spin–orbit coupling, which is left out, may change this gap.", "Coordinates of k are in the reciprocal axes of the conventional cell.", "The remaining notes are on the crystal's structure and ground state.", "The ground state's two gaps alone don't show whether spin–orbit coupling has inverted the bands.", "r²SCAN can choose the wrong magnetic order, or give one to a crystal that really has none."], "structure": {"cell": {"a": 7.816, "c": 5.411}, "sites": [["K", "8h", 0.2022, 0.4083, 0], ["Au", "2a", 0, 0, 0], ["O", "8h", 0.0784, 0.7588, 0]], "relaxed_in": "r²SCAN", "starting_structure": "a calculated one from the Alexandria database"}, "values": {"band_gap_eV": 1.0, "gap_type": "indirect, but nearly direct", "valence_top_at": "zone-boundary point k = (1, 0, 0)", "conduction_bottom_at": "zone-boundary point k = (0.5, 0.5, 0.5)", "least_direct_gap_eV": 1.02, "least_direct_gap_at": "zone-boundary point k = (0.5, 0.5, 0)", "band_gap_with_spin_orbit_eV": null, "sizes_of_the_largest_moments_within_atomic_spheres_μB": {"Au": 0.27, "O": 0.15}}, "ground_state": {"method": "r²SCAN", "program": "dft", "energy_above_hull_meV_per_atom": 57, "band_gap_eV": 0.12, "band_gap_with_spin_orbit_eV": 0.06, "magnetic_order": "ferromagnetic"}, "notes_on_the_results": {"notes": ["Both edges belong to the minority spin."]}, "run_times": {"this_property": ["HSE06 single point with band energies, 2 runs (9 atoms, 45 k-points, bands at 5 k-points, spin-polarised): 23 to 24 s each on 16 vCPUs (Intel Xeon)."]}}